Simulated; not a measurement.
{"formula": "Ag2CdSnSe2S2", "space_group": "C2", "property": "band gap", "method": {"name": "HSE06, without phonons or spin–orbit coupling, but for the values that name the coupling", "program": "dft", "known_error": "In our tests on 80 compounds of Cu or Ag, HSE06 missed the measured gap by 0.35 eV on average, and was usually too narrow."}, "notes": ["The change that spin–orbit coupling makes to the gap is from HSE06 made self-consistent with it."], "values": {"band_gap_eV": 1.02, "gap_type": "direct", "valence_top_at": "Γ", "conduction_bottom_at": "Γ", "least_direct_gap_eV": 1.02, "band_gap_with_spin_orbit_eV": 0.99, "least_direct_gap_with_spin_orbit_eV": 0.99}, "structure": {"cell": {"a": 13.42, "b": 5.813, "c": 5.84, "beta": 115.35}, "sites": [["Ag", "4c", 0.2498, 0, 0.2867], ["Cd", "2a", 0, 0.5089, 0], ["Sn", "2b", 0, 0.0143, 0.5], ["Se", "4c", 0.1295, 0.7674, 0.867], ["S", "4c", 0.1168, 0.2491, 0.372]], "relaxed_in": "r²SCAN+rVV10", "starting_structure": "a calculated one from the Open Quantum Materials Database"}, "ground_state": {"method": "r²SCAN+rVV10", "program": "dft", "energy_above_hull_meV_per_atom": 20, "band_gap_eV": 0.4, "band_gap_with_spin_orbit_eV": 0.38, "magnetic_order": "none"}, "run_times": {"this_property": ["HSE06 single point with band energies (8 atoms, 75 k-points, bands at 1 k-point): 37 s on 16 vCPUs (AMD EPYC).", "HSE06 single point (8 atoms, 16 k-points): 8 s on 16 vCPUs (AMD EPYC).", "HSE06+SOC single point (8 atoms, 16 k-points): 46 s on 16 vCPUs (AMD EPYC).", "Together these used 24 vCPU-minutes."]}}